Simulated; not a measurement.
{"formula": "KGaP2S7", "space_group": "C2", "property": "refractive index and optical absorption", "method": {"name": "r²SCAN by independent particles, moved to HSE06's gap, without excitons, local fields, phonons or spin–orbit coupling", "program": "dft", "known_error": "In our tests on 54 crystals with direct gaps over 1.2 eV, it missed the refractive index measured below the gap by 3% on average, while Abbe numbers were about a quarter too high, and absorption near the edge was often only half the measured."}, "notes": ["Local fields, which are strong in a molecule or a molecular ion, would lower the index most along its bonds, and can halve the birefringence.", "The onsets share the error of HSE06's gap. In our tests on 150 semiconductors to which it gave 1 to 4 eV, HSE06 missed the measured gap by 0.3 eV on average, and was up to about 1 eV too narrow in ionic ones.", "The remaining notes are on the crystal's structure and ground state.", "The gap in r²SCAN is typically 20 to 30% too narrow, by our tests."], "values": {"refractive_index_at_long_wavelengths": 2.24, "electronic_permittivity": 5.0, "refractive_index_at_589_nm": 2.35, "refractive_index_at_589_nm_by_polarisation": {"nearly perpendicular to the ab plane": 2.24, "along b": 2.38, "at 3° from a": 2.42}, "birefringence_at_long_wavelengths": 0.142, "birefringence_at_589_nm": 0.184, "abbe_number": 14, "onset_of_direct_absorption_at_1_per_μm_eV": 3.26, "onset_above_band_gap_eV": 0.15, "onset_of_direct_absorption_at_10_per_μm_eV": 3.53, "direct_absorption_at_589_nm_per_μm": 0, "efficiency_of_an_ideal_solar_cell_0.5_μm_thick_by_direct_absorption_percent": 2.6}, "structure": {"cell": {"a": 8.603, "b": 9.757, "c": 6.413, "beta": 97.05}, "sites": [["K", "2a", 0, 0, 0], ["Ga", "2b", 0, 0.595, 0.5], ["P", "4c", 0.2025, 0.254, 0.5764], ["S", "2b", 0, 0.1267, 0.5], ["S", "4c", 0.1475, 0.4251, 0.7296], ["S", "4c", 0.1651, 0.6288, 0.2203], ["S", "4c", 0.1841, 0.7734, 0.6782]], "relaxed_in": "r²SCAN", "starting_structure": "a calculated one from the Open Quantum Materials Database"}, "ground_state": {"method": "r²SCAN", "program": "dft", "energy_above_hull_meV_per_atom": 28, "magnetic_order": "none"}, "notes_on_the_results": {"notes": ["Every transition is moved up by 0.71 eV, which makes the least direct gap 3.12 eV, as in HSE06. That is also its band gap, to within 0.02 eV.", "The transition across r²SCAN's least direct gap, at Γ, is weak: its Kane energy 2|p|²/m is 0.17 eV, as a mean over polarisations. The first transition at that point whose mean Kane energy is 1 eV or more lies 0.79 eV higher.", "Some polarisation reaches 1 per μm at 3.14 eV, and at 3.29 eV all of them do, a spread of 0.15 eV. The first polarisation lies at 41° from c and the last at 28° from c, 13° apart. In between, the strongest absorption falls back to 1.1 per μm, at 3.22 eV.", "Up to 10 eV, the mean ε₂, smoothed by 0.1 eV, has peaks of 6.8 at 6.0 eV and 8.6 at 8.4 eV.", "Sunlight (AM1.5G) offers 1.3 mA/cm² above the band gap of 3.11 eV, of which a film 500 nm thick on a mirror, with no reflection at its front, absorbs 1.0. With only the radiative loss of a perfect absorber with that gap, a film's efficiency would be 2.6%."]}, "run_times": {"this_property": ["HSE06 single point with band energies (11 atoms, 36 k-points, bands at 7 k-points): 21 s on 16 vCPUs (Intel Xeon).", "r²SCAN single point with independent-particle optics (11 atoms, 75 k-points, 87 bands, k·p interpolation between the k-points): 70 s on 4 vCPUs (Intel Xeon).", "r²SCAN single point with independent-particle optics (11 atoms, 75 k-points, 1 k-point for the optics, 20 empty bands): 29 s on 4 vCPUs (Intel Xeon).", "Together these used 12 vCPU-minutes."]}}